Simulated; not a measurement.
{"formula": "Ti2Mn2Ir2GeSi", "space_group": "P-4m2", "property": "Bader charges", "method": {"name": "r²SCAN, with Bader's analysis of the density", "program": "our DFT code", "known_error": "In our tests on over 100 crystals, our DFT code's and VASP's mean charges of an element differed by 0.01 e in the median, and by about 0.3 e at most, in perchlorates, where our DFT code's match a calculation with all the electrons."}, "notes": ["A Bader charge is not an oxidation state: in a salt it's usually smaller, and in an alloy it also counts how the atoms share the space.", "Our own script averages the atoms' charges, and gives any maximum of the density on a bond between two like atoms of a non-metal or metalloid to those atoms.", "The values leave out spin–orbit coupling.", "The remaining notes are on the crystal's structure and ground state.", "In an intermetallic compound, boride, carbide or silicide of a transition metal, the gap in r²SCAN can be too wide as well as too narrow."], "structure": {"cell": {"a": 4.188, "c": 5.93}, "sites": [["Ti", "1a", 0, 0, 0], ["Ti", "1c", 0.5, 0.5, 0.5], ["Mn", "2g", 0, 0.5, 0.2525], ["Ir", "2g", 0, 0.5, 0.7441], ["Ge", "1b", 0.5, 0.5, 0], ["Si", "1d", 0, 0, 0.5]], "relaxed_in": "r²SCAN", "starting_structure": "a calculated one from the Open Quantum Materials Database"}, "values": {"mean_charges_e": {"Ti": 1.43, "Mn": 0.02, "Ir": -1.69, "Ge": 0.06, "Si": 0.4}, "mean_basin_volumes_Å3": {"Ti": 8.6, "Mn": 11.6, "Ir": 19.6, "Ge": 13.0, "Si": 11.4}}, "ground_state": {"method": "r²SCAN", "program": "our DFT code", "energy_above_hull_meV_per_atom": 131, "magnetic_order": "none"}, "run_times": {"this_property": ["Our DFT code, r²SCAN single point with Bader charges (8 atoms, 392 k-points): 26 s on 4 vCPUs (AMD EPYC)."]}}